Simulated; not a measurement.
{"formula": "Sr3GaAlSn2", "space_group": "Imm2", "property": "relaxed structure and formation energy", "method": {"name": "r²SCAN", "program": "dft", "known_error": "On alloys and other crystals with few anions or none in our tests, it missed measured formation enthalpies by 0.05 eV per atom and volumes by 1.5% on average."}, "notes": ["A learned potential took the relaxation's first steps, and DFT finished it. No distortion of lower symmetry was looked for, except any that an order of spins or orbitals brings, so the crystal may be unstable against one.", "The values with spin–orbit coupling rest on a further run, with no atom moved. All the others leave it out.", "The hull is built from a list of measured and predicted phases of these elements, in the same method. Most of those were relaxed by a learned potential and then loosely by DFT, which in a few left the potential's cell as it was.", "The states at the Fermi level are averaged over about 0.1 eV.", "A label such as Sr1 counts that element's sites, in the structure's order.", "Our list of phases has no other structure of this formula, so none was compared.", "r²SCAN puts grey tin, the reference for Sn, about 0.1 eV per atom too far below white tin, the metal (against the real difference in Mehl et al., arXiv:2010.07168). So a metal's formation energy can be about 0.1 eV too high for each Sn atom, as our fit to measured intermetallics also finds, with a wide scatter. That changes its energy above the hull only where elemental Sn is a competing phase."], "structure": {"cell": {"a": 4.475, "b": 4.963, "c": 19.788}, "sites": [["Sr", "2a", 0, 0, 0], ["Sr", "2a", 0, 0, 0.3632], ["Sr", "2b", 0, 0.5, 0.6788], ["Ga", "2b", 0, 0.5, 0.1185], ["Al", "2b", 0, 0.5, 0.2426], ["Sn", "2a", 0, 0, 0.5401], ["Sn", "2a", 0, 0, 0.8207]], "relaxed_in": "r²SCAN", "before_relaxation": {"source": "a calculated one from the Open Quantum Materials Database", "space_group": "Imm2", "cell": {"a": 4.494, "b": 4.953, "c": 19.88}, "sites": [["Sr", "2a", 0, 0, 0], ["Sr", "2a", 0, 0, 0.3645], ["Sr", "2b", 0, 0.5, 0.6812], ["Ga", "2b", 0, 0.5, 0.1196], ["Al", "2b", 0, 0.5, 0.2443], ["Sn", "2a", 0, 0, 0.5402], ["Sn", "2a", 0, 0, 0.8231]]}}, "values": {"formation_energy_eV_per_atom": -0.671, "energy_above_hull_meV_per_atom": 0, "cohesive_energy_eV_per_atom": 3.29, "band_gap_eV": 0.0, "states_at_fermi_level_per_eV_per_atom": 0.28, "unenhanced_sommerfeld_coefficient_mJ_per_K2_per_mol_of_atoms": 0.65, "density_g_per_cm3": 4.51, "volume_Å3_per_atom": 31.39, "magnetic_order": "none", "formation_energy_with_spin_orbit_eV_per_atom": -0.672, "band_gap_with_spin_orbit_eV": 0.0, "states_at_fermi_level_with_spin_orbit_per_eV_per_atom": 0.28, "dimensions_of_bonding": 3, "is_polar": true, "nearest_neighbours_Å": {"Ga–Al": 2.46, "Al–Sn": 2.72, "Ga–Sn": 2.72, "Sr–Ga": 3.41, "Sr–Al": 3.44}, "neighbours": {"Sr1": "2 Ga at 3.41 Å, 5 Sn (4 at 3.43 and 1 at 3.55 Å) and 6 Sr (2 at 4.19 and 4 at 4.30 Å)", "Sr2": "2 Al at 3.44 Å, 5 Sn (4 at 3.45 and 1 at 3.50 Å) and 6 Sr (2 at 4.28 and 4 at 4.30 Å)", "Sr3": "4 Ga at 3.55 Å, 4 Al at 3.57 Å, 4 Sn (2 at 3.70 and 2 at 3.75 Å) and 4 Sr (2 at 4.19 and 2 at 4.28 Å)", "Ga": "1 Al at 2.46 Å, 2 Sn at 2.72 Å and 6 Sr (2 at 3.41 and 4 at 3.55 Å)", "Al": "1 Ga at 2.46 Å, 2 Sn at 2.72 Å and 6 Sr (2 at 3.44 and 4 at 3.57 Å)", "Sn1": "2 Ga at 2.72 Å (111° apart) and 7 Sr (4 at 3.43, 1 at 3.50 and 2 at 3.70 Å)", "Sn2": "2 Al at 2.72 Å (111° apart) and 7 Sr (4 at 3.45, 1 at 3.55 and 2 at 3.75 Å)"}, "lowest_mixture_of_other_formulas": [{"formula": "Sr3Al2Sn2", "space_group": "Immm", "share_of_atoms": 0.5, "formation_energy_eV_per_atom": -0.617, "structure_is_from": "the Materials Project"}, {"formula": "Sr3Ga2Sn2", "space_group": "Immm", "share_of_atoms": 0.5, "formation_energy_eV_per_atom": -0.716, "structure_is_by_analogy": true}], "energy_above_that_mixture_meV_per_atom": -4}, "notes_on_the_results": {"notes": ["The formation energy is relative to fcc Sr (ferromagnetic in r²SCAN, unlike the real metal; the moments lower it by about 8 meV per atom), α-Ga, fcc Al and grey Sn.", "The relaxed crystal is itself among the listed phases, one from OQMD.", "No moments survive from a start with parallel spins.", "Its electrons could fill whole bands, but these overlap the next by at least 1.34 eV."]}, "run_times": {"relaxation_and_ground_state": ["The learned potential PET-MAD, first guess at the structure, which DFT may not use (7 atoms): 9 s on 4 vCPUs (AMD EPYC).", "r²SCAN single point, 4 runs (7 atoms): from 7 s (160 k-points, light settings) to 19 s (160 k-points, spin-polarised, light settings) on 4 vCPUs (AMD EPYC), summing to 60 s.", "r²SCAN relaxation (7 atoms, 240 k-points, 4 steps): 24 s on 16 vCPUs (AMD EPYC).", "r²SCAN single point with band energies (7 atoms, 200 k-points, bands at 220 k-points): 18 s on 16 vCPUs (AMD EPYC).", "r²SCAN single point with density of states (7 atoms, 144 k-points, 1,152-point k-mesh for the density of states): 34 s on 16 vCPUs (Intel Xeon).", "r²SCAN+SOC single point with density of states (7 atoms, 144 k-points, 1,152-point k-mesh for the density of states): 2.0 min on 16 vCPUs (Intel Xeon).", "Together these used 57 vCPU-minutes."]}}